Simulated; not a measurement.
{"formula": "CaSbF6", "space_group": "R-3", "property": "electric field gradients and quadrupole couplings", "method": {"name": "r²SCAN", "program": "dft", "known_error": "In our tests on 74 crystals, none a known magnet or with a U, 83 quadrupole couplings lay typically 10% from the measured ones, but small ones can be far off, and in four salts with nearly degenerate d orbitals Fe's Mössbauer splittings were mostly 1.6 to 3 times too large."}, "notes": ["The gradients are for atoms at rest. Vzz is the tensor's principal value of largest size. A coupling is the size of eQVzz/h, for the isotope's tabulated quadrupole moment Q (Stone, IAEA, INDC(NDS)-0833, 2021).", "Spin–orbit coupling is left out, which can move the gradients at and beside Sb. In our tests it moved some heavy elements' by next to nothing, and Bi's in Bi₂Se₃ by over half.", "The gradients are those of the magnetic state, whose order, uneven filling of the orbitals or slight distortion can give a site a gradient or an asymmetry that the structure's symmetry forbids. Where it makes a site's atoms differ, the largest is given. An NQR line leaves out the hyperfine field of that order, which would split it.", "The remaining notes are on the crystal's structure and ground state.", "r²SCAN can choose the wrong magnetic order, or give one to a crystal that really has none."], "caution": "The crystal's structure or ground state is in some doubt; see the notes after the results.", "values": {"sites": {"Ca": {"Vzz_1e21_V_per_m2": -0.47, "asymmetry": 0.14, "isotope": "43Ca", "quadrupole_coupling_size_MHz": 0.466, "highest_NQR_line_MHz": 0.1}, "Sb": {"Vzz_1e21_V_per_m2": -0.69, "asymmetry": 0.01, "Vzz_axis": "along c", "isotope": "121Sb", "quadrupole_coupling_size_MHz": 9.12, "highest_NQR_line_MHz": 2.74}, "F": {"Vzz_1e21_V_per_m2": 11.7, "asymmetry": 0.07}}}, "structure": {"cell": {"a": 5.684, "c": 15.035}, "sites": [["Ca", "3a", 0, 0, 0], ["Sb", "3b", 0, 0, 0.5], ["F", "18f", 0.0186, 0.4059, 0.2453]], "relaxed_in": "r²SCAN", "starting_structure": "a calculated one from the Materials Project"}, "ground_state": {"method": "r²SCAN", "program": "dft", "energy_above_hull_meV_per_atom": 155, "magnetic_order": "antiferromagnetic"}, "notes_on_the_results": {"notes": ["By Löwdin's projections, Sb's p orbital along the axis of Vzz holds 0.46 electrons, and the two across it 0.45 each on average. These counts move charge from anions to cations, so they compare only between sites with like neighbours, and to about 0.03 electron. In our tests an imbalance of under 0.2 electron followed the gradient poorly.", "The remaining notes are on the crystal's structure and ground state.", "Where a spin is spread over several atoms, as here, the gap in r²SCAN was typically about half of HSE06's in our tests.", "By the formula's charges, its Sb has a partly filled s shell, so in the real crystal those ions may split into two valences, and have no moments. In our tests the lowest forms of BaBiO₃, SrBiO₃ and BiO₂ had two Bi sites and no moments."]}, "run_times": {"this_property": ["r²SCAN single point with electric field gradients (16 atoms, 200 k-points, spin-polarised): 47 s on 16 vCPUs (AMD EPYC).", "r²SCAN single point (16 atoms, 200 k-points, spin-polarised): 74 s on 16 vCPUs (AMD EPYC).", "Together these used 32 vCPU-minutes."]}}